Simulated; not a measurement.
{"formula": "Ba2P2O7", "space_group": "Amm2", "property": "relaxed structure and formation energy", "method": {"name": "r²SCAN", "program": "dft", "known_error": "On oxides and halides in our tests, it missed measured formation enthalpies by 0.07 eV per atom and volumes by 1% on average. Its competing phases and elements may have used any of our builds. Put on one zero, their energies agreed within 0.13 meV per atom in nine of ten, but about one magnetic run in fifty ended in another state."}, "notes": ["A learned potential took the relaxation's first steps, and DFT finished it. No distortion of lower symmetry was looked for, except any that an order of spins or orbitals brings, so the crystal may be unstable against one.", "The hull is built from a list of measured and predicted phases of these elements, in the same method. Most of those were relaxed by a learned potential and then loosely by DFT, which in a few left the potential's cell as it was.", "A label such as Ba1 counts that element's sites, in the structure's order.", "The formation energy is relative to bcc Ba, black P (measured enthalpies usually start from red P or else from white P, which lies higher) and O₂ molecules.", "The gap in r²SCAN is typically 20 to 30% too narrow, by our tests."], "caution": "Some of these results are doubtful; see the notes after them.", "structure": {"cell": {"a": 7.193, "b": 15.966, "c": 9.45}, "sites": [["Ba", "2a", 0, 0, 0], ["Ba", "2b", 0.5, 0, 0.317], ["Ba", "4d", 0, 0.1902, 0.4196], ["Ba", "4e", 0.5, 0.1459, 0.7466], ["P", "4c", 0.2163, 0, 0.5977], ["P", "8f", 0.2794, 0.1695, 0.1198], ["O", "2a", 0, 0, 0.5588], ["O", "4c", 0.2445, 0, 0.757], ["O", "4e", 0.5, 0.1747, 0.1598], ["O", "8f", 0.2033, 0.2509, 0.1785], ["O", "8f", 0.211, 0.0926, 0.1983], ["O", "8f", 0.2563, 0.1622, 0.961], ["O", "8f", 0.2895, 0.0792, 0.5273]], "relaxed_in": "r²SCAN", "before_relaxation": {"source": "a calculated one from the Alexandria database", "space_group": "Amm2", "cell": {"a": 7.294, "b": 16.409, "c": 9.505}, "sites": [["Ba", "2a", 0, 0, 0], ["Ba", "2b", 0.5, 0, 0.3218], ["Ba", "4d", 0, 0.1951, 0.4208], ["Ba", "4e", 0.5, 0.1465, 0.7443], ["P", "4c", 0.2158, 0, 0.6133], ["P", "8f", 0.281, 0.1691, 0.1148], ["O", "2a", 0, 0, 0.648], ["O", "4c", 0.2982, 0, 0.7616], ["O", "4e", 0.5, 0.1803, 0.15], ["O", "8f", 0.2004, 0.2468, 0.1782], ["O", "8f", 0.2231, 0.0908, 0.1904], ["O", "8f", 0.2527, 0.1641, 0.9556], ["O", "8f", 0.2622, 0.0775, 0.5293]]}}, "values": {"formation_energy_eV_per_atom": -2.98, "energy_above_hull_meV_per_atom": 38, "cohesive_energy_eV_per_atom": 5.77, "band_gap_eV": 5.22, "gap_is_direct": true, "least_direct_gap_eV": 5.22, "density_g_per_cm3": 4.12, "volume_Å3_per_atom": 16.44, "magnetic_order": "none", "dimensions_of_bonding": 3, "is_polar": true, "nearest_neighbours_Å": {"P–O": 1.51, "Ba–O": 2.69}, "neighbours": {"Ba1": "10 O (4 at 2.83, 2 at 2.89 and 4 at 3.20 Å)", "Ba2": "10 O (4 at 2.79, 4 at 2.80 and 2 at 3.16 Å)", "Ba3": "11 O at 2.88 to 3.31 Å", "Ba4": "9 O at 2.69 to 2.98 Å", "P1 and P2": "4 O at 1.51 to 1.63 Å", "O1 and O3": "2 P at 1.60 to 1.63 Å (153° apart) and 2 Ba at 2.98 to 3.31 Å", "O2, O4, O5 and O7": "1 P at 1.51 to 1.52 Å and 3 Ba at 2.77 to 3.02 Å", "O6": "1 P at 1.51 Å and 3 Ba (1 at 2.69, 1 at 3.02 and 1 at 3.20 Å)"}, "shortest_distances_of_other_pairs_Å": {"Ba–P": 3.35}, "lowest_mixture_of_other_formulas": [{"formula": "Ba3P4O13", "space_group": "P-1", "share_of_atoms": 0.606, "formation_energy_eV_per_atom": -2.891, "structure_is_from": "the Materials Project"}, {"formula": "Ba3(PO4)2", "space_group": "R-3m", "share_of_atoms": 0.394, "formation_energy_eV_per_atom": -3.151, "structure_is_from": "the Materials Project"}], "energy_above_that_mixture_meV_per_atom": 13}, "measured": ["Measured on Ba2P2O7 (phase not stated): density 3.9 g/cm³ (293 K).", "Measured on Ba2P2O7 (phase not stated): density 3.9 g/cm³ (listed as specific gravity).", "Measured on Ba2P2O7 (orthorhombic, Pnma): density 3.9 g/cm³ (293 K).", "Measured on Ba2P2O7 (Pnma): volume 16.36 Å³/atom (296 K, diffraction).", "Measured on Ba2P2O7 (Pnma): volume 16.33 Å³/atom (298 K, diffraction)."], "notes_on_the_results": {"notes": ["The crystal's relaxation moved far from the starting structure.", "Through its 9 to 11 O, each Ba shares edges with 8 to 10 Ba and 4 to 6 P, and corners with 0 to 2 Ba and 0 to 2 P. Through its 4 O, each P shares edges with 5 Ba, and corners with 1 Ba and 1 P (P–O–P 153°).", "The crystal lies 38 meV per atom above another structure of this formula, a measured one (COD 2228584) in space group Pnma. That structure has a formation energy of −3.018 eV per atom and 16.5 Å³ per atom, and is listed with 44 atoms in its primitive cell. On its own mesh of k-points, that structure's gap is 5.9 eV in r²SCAN.", "No moments survive from a start with parallel spins.", "The band gap is direct, at Γ."]}, "run_times": {"relaxation_and_ground_state": ["The learned potential PET-MAD, first guess at the structure, which DFT may not use (33 atoms): 11 s on 4 vCPUs (Intel Xeon).", "r²SCAN single point, 2 runs (33 atoms): 15 s (24 k-points, spin-polarised) and 18 s (80 k-points) on 16 vCPUs (AMD EPYC).", "r²SCAN relaxation (33 atoms, 24 k-points, 11 steps): 30 s on 16 vCPUs (AMD EPYC).", "r²SCAN single point with band energies (33 atoms, 24 k-points, bands at 35 k-points): 23 s on 16 vCPUs (AMD EPYC).", "r²SCAN single point with band energies (33 atoms, 24 k-points, bands at 4 k-points): 28 s on 4 vCPUs (AMD EPYC).", "Together these used 26 vCPU-minutes."]}}